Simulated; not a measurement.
{"material": "an amorphous solid of 34.0% N, 66.0% Si by atoms, at 3.3 g/cm³", "nominal_atomic_percent": {"N": 34.0, "Si": 66.0}, "how_its_cells_were_made": "Learned potentials (NEPs) cooled 6 melts of about 100 atoms (starting temperature 2800 to 3200 K) at 5 to 88 K/ps, at the stated density. Of several coolings of each, the amorphous one of lowest energy was annealed by the learned potential PET-MAD. The amorphous ones were 6 from NEP89. VASP, in r²SCAN+rVV10 without spin, then relaxed each glass's atoms at 0 K. Springs hindered gas molecules from forming while it was hot. The density is an input. So fast a quench leaves far more dangling bonds than a real film has, and the composition may really crystallise or unmix.", "cell": "Number 5 of 6. One cell's values scatter about the glass's.", "atoms_in_the_cell": {"N": 34, "Si": 66}, "structure": {"method": "A learned potential's quench, last relaxed in r²SCAN+rVV10 by our DFT code.", "cubic_cell_side_angstrom": 10.544, "positions_angstrom": {"N": [[6.17, 1.11, 9.74], [0.47, 8.13, 0.36], [0.17, 5.57, 10.33], [1.94, 6.7, 2.0], [7.39, 9.95, 1.01], [4.37, 7.45, 7.97], [10.49, 10.54, 1.43], [0.44, 7.52, 6.16], [6.59, 7.31, 2.16], [10.33, 4.75, 5.47], [6.32, 8.49, 6.28], [7.9, 4.79, 10.45], [1.26, 5.38, 7.7], [0.6, 2.68, 7.63], [9.37, 9.81, 9.68], [4.34, 7.78, 3.5], [4.53, 4.86, 8.89], [8.76, 9.35, 7.1], [6.67, 9.01, 8.97], [3.35, 0.61, 8.49], [9.84, 7.26, 8.47], [2.65, 6.48, 9.93], [6.83, 6.21, 8.43], [6.7, 3.33, 8.28], [8.4, 6.63, 6.14], [8.29, 7.45, 0.07], [2.2, 3.62, 9.55], [1.99, 8.71, 8.33], [9.2, 8.48, 2.42], [0.54, 0.16, 7.67], [8.81, 1.55, 8.34], [6.68, 0.62, 7.16], [9.16, 4.55, 8.06], [9.98, 3.1, 10.31]], "Si": [[7.12, 1.69, 8.39], [3.9, 0.07, 6.9], [6.84, 10.1, 2.66], [7.28, 7.57, 5.19], [1.81, 10.37, 8.8], [3.63, 6.54, 2.31], [5.87, 6.74, 3.62], [1.9, 3.76, 7.85], [9.18, 5.3, 2.74], [0.5, 1.43, 6.36], [0.91, 5.94, 3.26], [1.36, 0.55, 0.41], [8.25, 7.2, 1.76], [4.84, 4.68, 3.39], [4.02, 1.8, 1.29], [0.09, 7.84, 4.42], [1.79, 8.71, 6.56], [8.63, 9.08, 4.01], [8.93, 0.05, 0.58], [4.88, 0.49, 4.88], [4.62, 8.46, 6.58], [3.66, 4.06, 1.54], [7.56, 4.74, 8.81], [7.18, 3.85, 3.09], [9.78, 2.91, 8.55], [1.49, 3.82, 2.27], [1.68, 9.28, 3.68], [5.98, 1.69, 2.7], [9.64, 8.15, 9.9], [9.52, 10.5, 8.16], [1.2, 2.86, 0.22], [0.34, 0.66, 3.13], [6.43, 2.34, 0.58], [9.15, 0.68, 4.84], [3.24, 7.89, 9.16], [2.03, 2.15, 3.66], [6.87, 7.42, 9.65], [2.82, 5.36, 4.75], [5.16, 5.04, 5.81], [3.27, 7.64, 4.99], [5.43, 6.94, 0.87], [4.72, 9.5, 3.13], [4.93, 3.32, 8.23], [7.01, 3.68, 5.44], [1.06, 5.8, 6.05], [9.17, 2.52, 3.13], [6.19, 9.98, 10.31], [2.17, 0.23, 5.4], [4.21, 2.56, 4.24], [10.47, 5.72, 8.66], [3.3, 4.89, 10.03], [6.43, 4.62, 0.93], [9.43, 7.78, 6.92], [9.47, 4.71, 0.58], [7.06, 9.5, 7.39], [0.28, 8.84, 1.9], [8.78, 4.94, 6.17], [2.98, 10.33, 1.85], [6.98, 1.3, 5.52], [0.16, 3.19, 4.73], [4.32, 1.59, 9.55], [3.62, 3.34, 6.34], [5.22, 6.02, 7.84], [4.22, 9.06, 0.38], [8.72, 2.23, 0.81], [1.33, 6.69, 0.42]]}}, "density": {"method": "It's an input.", "g_per_cm3": 3.3}, "pressure": {"method": "The static pressure at that density, in r²SCAN+rVV10 by our DFT code.", "known_error": "It was within 1.5 GPa of VASP's in 19 films. It depends on the quench, and isn't a prediction of a deposited film's stress.", "caution": "Some of these results are doubtful; see the notes after them.", "gpa": 15.9, "notes_on_the_results": {"caution": ["At this density the quenched network is strongly compressed, so the values below aren't those of a film that is free of stress."]}}, "thermal_conductivity": {"method": "Calculated by the harmonic theory of Allen and Feldman, in r²SCAN+rVV10 without spin, by our plane-wave PAW DFT code. That relaxed the cell's atoms again at its volume, to 0.003 eV/Å, and found its force constants by perturbation theory, at 500 eV and the k-point (¼, ¼, ¼). They were interpolated to 4×4×4 wavevectors. The long-ranged forces of the Born charges are left out in this cell, where the filled and empty levels at that k-point, which may be a defect's, lie within 0.5 eV, and the levels there are smeared by 0.05 eV. A mode's diffusivity sums its couplings to the others by the heat flux, and we gave that sum's delta function a Gaussian's standard deviation of 1.4 meV, which is four spacings of the lower half of the modes. The modes have Bose–Einstein statistics, and the structure is frozen at every temperature. Anharmonicity, the long free paths of sound waves, any electrons' heat and a film's interfaces are left out.", "known_error": "It failed its check, and can read far too low. For 17 films of silicon nitride, silicon and carbon at room temperature, it gave a median 0.7 of the measured value, and 0.4 to 1.0 for eight in ten. It told them apart no better than one constant does. Hydrogenated silicon came out at a third of the measured value, and a bulk diamond-like carbon at under a tenth. Three carbon films read 0.8 to 1.5 at room temperature, and 0.4 to 0.9 at 100 K.", "at_300_k_w_per_m_k": 1.06, "along_x_y_and_z_at_300_k_w_per_m_k": [1.04, 1.13, 1.02], "by_temperature_w_per_m_k": {"100 K": 0.491, "150 K": 0.733, "200 K": 0.891, "250 K": 0.994, "300 K": 1.06, "400 K": 1.14, "500 K": 1.19, "600 K": 1.22}}, "run_times": ["r²SCAN+rVV10 relaxation, perturbation theory and Allen–Feldman sums in our DFT code (100 atoms): 531 s on 16 vCPUs (AMD EPYC)."]}